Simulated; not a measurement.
{"formula": "Ca2CoRhO6", "space_group": "P-1", "property": "relaxed structure and formation energy", "method": {"name": "r²SCAN+U (U = 2.3 eV on Co)", "program": "dft", "known_error": "On oxides and halides with a U in our tests, it missed measured formation enthalpies by 0.03 eV per atom and volumes by 1% on average. Its competing phases and elements may have used one too. Put on one zero, their energies agreed within 0.13 meV per atom in nine of ten, but about one magnetic run in fifty ended in another state."}, "notes": ["The hull is built from a list of measured and predicted phases of these elements, in the same method. Most of those were relaxed by a learned potential and then loosely by DFT, which in a few left the potential's cell as it was.", "The energies of the metals with a U, and of O₂, F₂ and Cl₂, each have a shift that is fitted to measured formation enthalpies.", "The states at the Fermi level are averaged over about 0.1 eV.", "A label such as O1 counts that element's sites, in the structure's order.", "The formation energy is relative to fcc Ca, Co's fitted energy, fcc Rh and O₂'s fitted energy.", "The calculation leaves out spin–orbit coupling, which is strong on Rh, and can change or remove the moments, and with them the order and any gap.", "r²SCAN+U can choose the wrong magnetic order, or give one to a crystal that really has none."], "caution": "Some of these results are doubtful; see the notes after them.", "structure": {"cell": {"a": 5.363, "b": 5.408, "c": 5.385, "alpha": 119.54, "beta": 118.94, "gamma": 90.78}, "sites": [["Ca", "2i", 0.2643, 0.7653, 0.5172], ["Co", "1a", 0, 0, 0], ["Rh", "1e", 0.5, 0.5, 0], ["O", "2i", 0.1627, 0.6519, 0.9076], ["O", "2i", 0.3001, 0.1985, 0.0072], ["O", "2i", 0.3033, 0.2001, 0.5091]], "relaxed_in": "r²SCAN+U (U = 2.3 eV on Co)", "before_relaxation": {"source": "a calculated one from the Alexandria database", "space_group": "P-1", "cell": {"a": 5.42, "b": 5.467, "c": 5.47, "alpha": 119.46, "beta": 118.99, "gamma": 90.83}, "sites": [["Ca", "2i", 0.2673, 0.7687, 0.5212], ["Co", "1a", 0, 0, 0], ["Rh", "1e", 0.5, 0.5, 0], ["O", "2i", 0.1556, 0.6473, 0.9], ["O", "2i", 0.3006, 0.1946, 0.0052], ["O", "2i", 0.3051, 0.1963, 0.5065]]}}, "values": {"formation_energy_eV_per_atom": -1.937, "energy_above_hull_meV_per_atom": 73, "band_gap_eV": 0.0, "states_at_fermi_level_per_eV_per_atom": 0.23, "unenhanced_sommerfeld_coefficient_mJ_per_K2_per_mol_of_atoms": 0.54, "density_g_per_cm3": 5.0, "volume_Å3_per_atom": 11.22, "magnetic_order": "antiferromagnetic", "kind_of_order_is_decided_in_this_method": false, "net_moment_μB_per_formula_unit": 0.0, "dimensions_of_bonding": 3, "is_polar": false, "nearest_neighbours_Å": {"Co–O": 1.9, "Rh–O": 1.94, "Ca–O": 2.3}, "neighbours": {"Ca": "12 O (5 at 2.30 to 2.43 and 7 at 2.73 to 3.14 Å) [distorted CaO₁₂ cuboctahedron]", "Co": "6 O (2 at 1.90, 2 at 2.01 and 2 at 2.02 Å) [CoO₆ octahedron, angles 87 to 93°]", "Rh": "6 O (4 at 1.94 and 2 at 1.97 Å) [RhO₆ octahedron]", "O1": "1 Rh at 1.94 Å, 1 Co at 2.02 Å (Rh–O–Co 151°) and 3 Ca (1 at 2.30, 1 at 2.73 and 1 at 2.78 Å)", "O2": "1 Co at 1.90 Å, 1 Rh at 1.97 Å (Co–O–Rh 157°) and 2 Ca at 2.40 and 2.43 Å", "O3": "1 Rh at 1.94 Å, 1 Co at 2.01 Å (Rh–O–Co 157°) and 4 Ca (2 at 2.38 to 2.40 and 2 at 2.99 to 3.05 Å)"}, "shortest_distances_of_other_pairs_Å": {"Ca–Co": 3.26, "Ca–Rh": 3.26, "Ca–Ca": 3.69, "Co–Rh": 3.78}, "lowest_mixture_of_other_formulas": [{"formula": "Ca5Rh3O12", "space_group": "P-62m", "share_of_atoms": 0.6, "formation_energy_eV_per_atom": -2.201, "structure_is_from": "our own calculations"}, {"formula": "CaCo2O4", "space_group": "Pmmn", "share_of_atoms": 0.35, "formation_energy_eV_per_atom": -1.879, "structure_is_from": "the Materials Project"}, {"formula": "RhO2", "space_group": "P4_2/mnm", "share_of_atoms": 0.03, "formation_energy_eV_per_atom": -1.055, "structure_is_from": "the Materials Project"}, {"formula": "O2", "share_of_atoms": 0.02}], "energy_above_that_mixture_meV_per_atom": 73}, "notes_on_the_results": {"notes": ["DFT reaches this structure both by itself and after a learned potential has taken the relaxation's first steps. No distortion of lower symmetry was looked for, except any that an order of spins or orbitals brings, so the crystal may be unstable against one.", "Through its 12 O, Ca shares faces with 6 Ca, 4 Co and 4 Rh, and corners with 12 Ca. Through its 6 O, Co shares faces with 8 Ca, and corners with 6 Rh. Through its 6 O, Rh shares faces with 8 Ca, and corners with 6 Co.", "Another structure of this formula, one from the Materials Project in space group C2, lies 120 meV per atom above the crystal.", "The magnetic order is undecided, since the lowest states are too close to rank with confidence.", "In its magnetic order, a distortion shifts atoms by up to 0.02 Å, which is averaged out in the structure that is given.", "Occupations of the d shells' natural orbitals, out of 1 for each spin, with U = 2.3 eV on Co: Co, majority 1.00 × 3, 0.98, 0.97 and minority 0.98, 0.38, 0.22 × 2, 0.18.", "The electrons with a U may settle in several states, and this is the lowest that a search found in this cell.", "It has no gap, as the valence and conduction bands overlap, by at least 0.49 eV.", "The crystal comes out as a metal with its U, which suits insulators: a U favours moments, and an order of charges or orbitals that would open a gap can be missed."]}, "run_times": {"relaxation_and_ground_state": ["The learned potential PET-OMat, first guess at the structure, which DFT may not use (10 atoms): 12 s on 4 vCPUs (Intel Xeon).", "r²SCAN+U single point, 6 runs (10 atoms): from 15 s (6×6×6 k-mesh, light settings) to 30 s (100 k-points, spin-polarised) on 4 vCPUs (AMD EPYC), summing to 2.3 min.", "r²SCAN+U single point, 19 runs (spin-polarised): from 9 s (40 atoms, 12 k-points, light settings) to 3.1 min (40 atoms, 288 k-points) on 16 vCPUs (AMD EPYC), summing to 11 min.", "r²SCAN+U search for the lowest filling of the orbitals, 2 runs (10 atoms, 3×3×3 k-mesh, spin-polarised, light settings): 81 to 83 s each on 4 vCPUs (AMD EPYC).", "r²SCAN+U search for the lowest filling of the orbitals (40 atoms, 9 k-points, spin-polarised, light settings): 21 s on 16 vCPUs (AMD EPYC).", "r²SCAN+U relaxation, 10 runs: from 16 s (10 atoms, 5×5×5 k-mesh, spin-polarised, 5 steps) to 6.2 min (20 atoms, 576 k-points, spin-polarised, 6 steps) on 16 vCPUs (AMD EPYC), summing to 18 min.", "r²SCAN+U single point with band energies, 3 runs (40 atoms, 288 k-points, spin-polarised): from 2.0 min (bands at 15 k-points) to 4.5 min (bands at 250 k-points) on 16 vCPUs (AMD EPYC), summing to 9.2 min.", "Together these used 11 vCPU-hours."]}}